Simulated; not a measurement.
{"formula": "PtS2", "space_group": "P-3m1", "property": "the optical frequencies, with the atoms that move in each", "method": {"name": "lattice dynamics at Γ, starting from the crystal as relaxed in SCAN", "program": "VASP 6.6.1", "run_in": "SCAN", "as_run": ["VASP calculated the vibrations at Γ from displacements in SCAN, for the relaxed crystal."], "in_general": "The harmonic frequencies at the zone centre of the primitive cell are calculated in the ground state's own method and magnetic order, for a metal or an insulator. They leave out the longitudinal shift, anharmonicity and the rest of the zone, so they can't show that a crystal is stable. Against 15 or more crystals' measurements, r²SCAN's and HSE06's highest frequency was typically 2 or 3% off, more if soft. Our DFT code gives the force constants, or VASP the forces on displaced atoms, from which our own scripts take them. The scripts impose the crystal's symmetry and the acoustic sum rule, and find the modes."}, "notes": ["VASP calculated the vibrations at Γ from displacements in SCAN, for the relaxed crystal."], "values": {"lowest_optical_vibration_at_Γ_in_cm⁻¹": 308, "highest_vibration_at_Γ_without_the_longitudinal_shift_in_cm⁻¹": 347}, "structure": {"cell": {"a": 3.529, "c": 5.549}, "sites": [["Pt", "1a", 0, 0, 0], ["S", "2d", "1/3", "2/3", 0.2214]], "relaxed_in": "SCAN", "starting_structure": "a measured one from the Crystallography Open Database"}, "notes_on_the_results": {"notes": ["Optical vibrations at Γ in cm⁻¹, each with the element that has the largest share of its kinetic energy: 308 (×2, 100% S), 317 (×2, 75% S), 333 (75% S), 347 (100% S). In a polar crystal these are the transverse frequencies.", "Each element's frequency in cm⁻¹, if one of its atoms moved in every primitive cell, all in step, with the other atoms held, as a root mean square over sites and directions: Pt 160 and S 301. That leaves out the forces between an atom and its own copies, the nearest 3.5 Å away, so an atom that moved alone could be far faster. The root mean square of all the frequencies at Γ, with the three acoustic ones as zero, is 263 cm⁻¹."]}, "run_times": {"this_calculation": ["VASP, SCAN forces in one displaced cell for Γ phonons, 4 runs (3 atoms, 450 k-points): 26 to 34 s each on 16 vCPUs (AMD EPYC), summing to 2.0 min."]}}